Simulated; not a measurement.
{"formula": "NaHgCl3", "space_group": "Pnma", "property": "Seebeck coefficient against doping and temperature", "of": {"carriers": "electrons"}, "method": {"name": "Boltzmann equation at a constant relaxation time, on HSE06's bands with spin–orbit coupling, as our own script fitted them to its levels and r²SCAN's", "program": "The DFT code and BoltzTraP2 26.3.1", "known_error": "In our only tests with gaps over 1 eV in r²SCAN, on three oxides and TiCoSb, whose gaps reach 2.2 eV, it fell short of all 14 measured coefficients, typically by a third."}, "notes": ["BoltzTraP2 interpolated the bands from 103 k-points that symmetry leaves distinct, and misses further points near the edges by about 3 meV.", "Each mass is that of one parabolic band with as many electrons and the same conductivity or Seebeck coefficient.", "The values without an axis are for grains of all orientations side by side.", "While one sign of carrier conducts, the coefficient depends on how the relaxation time changes with energy, and not on its length. The second set of values has scattering in proportion to the density of states, which in doped crystals missed measurements by more, nearly always falling short, and sometimes had the wrong sign.", "The highest power factor is sought among the dopings of 10¹⁷ to 10²¹ per cm³ that give the coefficient the carriers' own sign, and leave the Fermi level within 0.5 eV of the gap.", "Doping only moves the Fermi level in the static crystal's bands, which is crude at 10²¹ per cm³. Phonon drag and polarons are left out, and whether the crystal can be so doped or so heated isn't calculated.", "The remaining notes are on the crystal's structure and ground state.", "The gap of a halide in r²SCAN+rVV10 is typically 25 to 35% too narrow, by our tests."], "caution": "Some of these results are doubtful; see the notes after them.", "structure": {"cell": {"a": 8.219, "b": 4.063, "c": 15.493}, "sites": [["Na", "4c", 0.1287, 0.25, 0.0985], ["Hg", "4c", 0.1542, 0.25, 0.406], ["Cl", "4c", 0.1111, 0.25, 0.9151], ["Cl", "4c", 0.1478, 0.25, 0.5628], ["Cl", "4c", 0.5418, 0.25, 0.2327]], "relaxed_in": "r²SCAN+rVV10", "starting_structure": "a calculated one from the Materials Project"}, "values": {"net_doping_per_cm3": [1e+18, 1e+19, 1e+20, 1e+21], "seebeck_coefficient_microvolt_per_K": {"300 K": [-415, -224, -76, null], "600 K": [-506, -310, -132, null], "900 K": [-558, -361, -174, -44]}, "seebeck_coefficient_with_scattering_by_density_of_states_microvolt_per_K": {"300 K": [-363, -177, -48, null], "600 K": [-453, -259, -89, null], "900 K": [-503, -306, -122, 8]}, "seebeck_coefficient_by_axis_microvolt_per_K": {"a": {"300 K": [-416, -224, -75, null], "600 K": [-508, -312, -135, null], "900 K": [-561, -364, -178, -38]}, "b": {"300 K": [-417, -225, -76, null], "600 K": [-509, -313, -137, null], "900 K": [-564, -367, -182, -57]}, "c": {"300 K": [-413, -222, -77, null], "600 K": [-502, -306, -124, null], "900 K": [-549, -352, -163, -35]}}, "conductivity_over_relaxation_time_1e18_per_ohm_m_s": {"300 K": [0.05, 0.5, 4.7, null], "600 K": [0.047, 0.47, 4.4, null], "900 K": [0.044, 0.43, 4.1, 25]}, "conductivity_over_relaxation_time_by_axis_1e18_per_ohm_m_s": {"a": {"300 K": [0.047, 0.46, 4.3, null], "600 K": [0.044, 0.44, 4.2, null], "900 K": [0.041, 0.41, 3.9, 25]}, "b": {"300 K": [0.048, 0.48, 4.5, null], "600 K": [0.046, 0.46, 4.4, null], "900 K": [0.044, 0.44, 4.2, 29]}, "c": {"300 K": [0.055, 0.55, 5.1, null], "600 K": [0.051, 0.51, 4.7, null], "900 K": [0.046, 0.45, 4.2, 22]}}, "fermi_level_above_the_conduction_band_bottom_eV": {"300 K": [-0.06, 0.01, 0.13, null], "600 K": [-0.18, -0.05, 0.12, null], "900 K": [-0.31, -0.13, 0.08, 0.48]}, "conductivity_mass_in_electron_masses": {"300 K": [0.56, 0.57, 0.61, null], "600 K": [0.6, 0.6, 0.64, null], "900 K": [0.65, 0.65, 0.69, 1.1]}, "seebeck_mass_in_electron_masses": {"300 K": [0.54, 0.55, 0.57, null], "600 K": [0.55, 0.55, 0.55, null], "900 K": [0.55, 0.55, 0.55, 0.5]}, "highest_power_factor_over_relaxation_time_1e10_W_per_m_K2_s": {"300 K": 3.0, "600 K": 7.8, "900 K": 13}, "doping_at_that_power_factor_per_cm3": {"300 K": 4e+19, "600 K": 8e+19, "900 K": 1e+20}, "seebeck_coefficient_at_that_power_factor_microvolt_per_K": {"300 K": -128, "600 K": -148, "900 K": -155}, "gap_of_these_bands_eV": 3.88}, "ground_state": {"method": "r²SCAN+rVV10", "program": "dft", "energy_above_hull_meV_per_atom": 46, "magnetic_order": "none"}, "notes_on_the_results": {"notes": ["The bands are r²SCAN's, corrected by a fit to HSE06's own levels at 35 k-points. Near the edges the fit misses a point that is left out of it by about 6 meV, on average.", "The bands have a gap of 3.88 eV, against a gap of 3.05 eV in r²SCAN with spin–orbit coupling.", "Within 0.3 eV of their bottom, the conduction bands have minima at Γ (one valley). Near the valence band's top the fit misses one of HSE06's own levels by 26 meV.", "A null Seebeck coefficient at one doping is where the Fermi level would lie over 0.5 eV beyond the gap, which wasn't calculated.", "The remaining notes are on the crystal's structure and ground state.", "The crystal's relaxation moved far from the starting structure."]}, "run_times": {"this_property": ["r²SCAN single point, 2 runs (20 atoms): 19 s (16 k-points) and 36 s (80 k-points) on 4 vCPUs (AMD EPYC).", "r²SCAN single point with band energies (20 atoms, 16 k-points, bands at 44 k-points): 12 s on 16 vCPUs (AMD EPYC).", "r²SCAN single point with band energies, 2 runs (20 atoms, 16 k-points): 17 s (bands at 7 k-points) and 19 s (bands at 8 k-points) on 4 vCPUs (AMD EPYC).", "r²SCAN+SOC single point with band energies, 5 runs (20 atoms, 16 k-points): from 13 s (bands at 14 k-points) to 2.2 min (bands at 74 k-points) on 16 vCPUs, summing to 4.3 min.", "Gaussian-process model of a hybrid's correction to the bands, 3 runs: 1 to 2 s each on 4 vCPUs (AMD EPYC), summing to 4 s.", "HSE06+SOC single point with band energies, 4 runs (20 atoms, 8 k-points, light settings): from 1.9 min (bands at 9 k-points) to 3.1 min (bands at 6 k-points) on 32 vCPUs (Intel Xeon), summing to 10 min.", "BoltzTraP2, band interpolation and Boltzmann transport (20 atoms, 23 bands, 103 irreducible k-points): 5 s on 4 vCPUs (AMD EPYC).", "BoltzTraP2, band interpolation and search for valleys (20 atoms, 23 bands, 103 irreducible k-points): 2 s on 4 vCPUs (AMD EPYC).", "Together these used 6.6 vCPU-hours."]}}